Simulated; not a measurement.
{"formula": "InAlCrF6", "space_group": "C2", "property": "magnetic ground state among collinear orders", "method": {"name": "r²SCAN+U (U = 1 eV on Cr)", "program": "dft", "known_error": "On oxides and halides with a U in our tests, it told rightly whether a magnet has a net moment or is an antiferromagnet in 158 of 184, missed measured ordered moments by 0.3 μB on average, and gave an order to 10 of 11 that really have none. Its competing phases and elements may have used one too. Put on one zero, their energies agreed within 0.13 meV per atom in nine of ten, but about one magnetic run in fifty ended in another state."}, "notes": ["The moments are spins alone, and a site's is that within a sphere whose radius is about 0.4 of its atom's shortest bond.", "In our tests on five chlorides and bromides, the gap in r²SCAN with a U was up to 1.5 eV too narrow. We have tested no fluoride, whose gap may be several eV too narrow."], "caution": "Some of these results are doubtful; see the notes after them.", "structure": {"cell": {"a": 5.537, "b": 8.86, "c": 5.88, "beta": 91.19}, "sites": [["In", "2a", 0, 0, 0], ["Al", "2b", 0, 0.3226, 0.5], ["Cr", "2b", 0, 0.6607, 0.5], ["F", "4c", 0.1165, 0.4801, 0.6758], ["F", "4c", 0.1304, 0.189, 0.6928], ["F", "4c", 0.2144, 0.816, 0.6516]], "relaxed_in": "r²SCAN+U (U = 1 eV on Cr)", "starting_structure": "a calculated one from the Alexandria database"}, "values": {"magnetic_order": "ferromagnetic", "kind_of_order_is_decided_in_this_method": false, "net_moment_μB_per_formula_unit": 4.0, "magnetisation_T": 0.32, "site_moments_μB": {"Cr": 3.15}, "list_of_orders": [{"order": "spins opposed in all of the Cr–Cr pairs at 5.22 Å and all at 5.88 Å", "energy_meV_per_magnetic_atom": -0.1}, {"order": "spins opposed in all of the Cr–Cr pairs at 5.22 Å and none at 5.88 Å", "energy_meV_per_magnetic_atom": -0.1}, {"order": "parallel spins", "energy_meV_per_magnetic_atom": 0}, {"order": "spins opposed in none of the Cr–Cr pairs at 5.22 Å and all at 5.88 Å", "energy_meV_per_magnetic_atom": 0.1}]}, "ground_state": {"method": "r²SCAN+U", "program": "dft", "energy_above_hull_meV_per_atom": 105}, "notes_on_the_results": {"notes": ["By their coarse meshes of k-points, the list's energies can be several meV off.", "The lowest orders that were compared lie within 1 meV per magnetic atom of each other, so in this method the crystal would order only below about 10 K, if at all, unless other pairs of spins couple more strongly.", "The magnetic order is undecided, since the lowest states are too close to rank with confidence. One of them has opposed spins and no net moment, and the values are for another.", "No state is clearly lower than this one, of those found from six collinear starts. The list's distances and energies, per Cr, are from rougher runs with fewer k-points, on the structure relaxed from parallel spins. With the full k-points, and relaxed only where that promised a gain, the best other state lies 0.1 meV per Cr lower. That is so slight that parallel spins are shown by convention. The gap depends on the order: in r²SCAN+U and on the same k-points, another state, with opposed spins and no net moment, has a gap that is 0.07 eV wider. The list leaves out further states, from +0.2 up.", "The electrons with a U may settle in several states, and this is the lowest that a search found in this cell."]}}